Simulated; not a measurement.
{"formula": "K3Ag2NiCl9", "space_group": "P-3m1", "property": "relaxed structure and formation energy", "method": {"name": "r²SCAN+U+rVV10 (U = 2.4 eV on Ni)", "program": "dft", "known_error": "On oxides and halides with a U in our tests, it missed measured formation enthalpies by 0.03 eV per atom and volumes by 2% on average. Its competing phases and elements may have used any of our builds. Put on one zero, their energies agreed within 0.13 meV per atom in nine of ten, but about one magnetic run in fifty ended in another state."}, "notes": ["A learned potential took the relaxation's first steps, and DFT finished it. No distortion of lower symmetry was looked for, except any that an order of spins or orbitals brings, so the crystal may be unstable against one.", "The hull is built from a list of measured and predicted phases of these elements, in the same method. Most of those were relaxed by a learned potential and then loosely by DFT, which in a few left the potential's cell as it was.", "The energies of the metals with a U, and of O₂, F₂ and Cl₂, each have a shift that is fitted to measured formation enthalpies.", "The states at the Fermi level are averaged over about 0.1 eV.", "A label such as K1 counts that element's sites, in the structure's order.", "The formation energy is relative to bcc K, fcc Ag, Ni's fitted energy and Cl₂'s fitted energy.", "Our list of phases has no other structure of this formula, so none was compared.", "r²SCAN+U+rVV10 can choose the wrong magnetic order, or give one to a crystal that really has none."], "caution": "Some of these results are doubtful; see the notes after them.", "structure": {"cell": {"a": 6.994, "c": 8.594}, "sites": [["K", "1a", 0, 0, 0], ["K", "2d", "1/3", "2/3", 0.3397], ["Ag", "2d", "1/3", "2/3", 0.8284], ["Ni", "1b", 0, 0, 0.5], ["Cl", "3e", 0.5, 0, 0], ["Cl", "6i", 0.1599, 0.8401, 0.66]], "relaxed_in": "r²SCAN+U+rVV10 (U = 2.4 eV on Ni)", "before_relaxation": {"source": "a calculated one from the Alexandria database", "space_group": "P-3m1", "cell": {"a": 7.12, "c": 8.641}, "sites": [["K", "1a", 0, 0, 0], ["K", "2d", "1/3", "2/3", 0.3164], ["Ag", "2d", "1/3", "2/3", 0.8206], ["Ni", "1b", 0, 0, 0.5], ["Cl", "3e", 0.5, 0, 0], ["Cl", "6i", 0.1545, 0.8455, 0.6539]]}}, "values": {"formation_energy_eV_per_atom": -1.314, "energy_above_hull_meV_per_atom": 35, "band_gap_eV": 0.0, "states_at_fermi_level_per_eV_per_atom": 0.25, "unenhanced_sommerfeld_coefficient_mJ_per_K2_per_mol_of_atoms": 0.58, "density_g_per_cm3": 3.24, "volume_Å3_per_atom": 24.27, "magnetic_order": "antiferromagnetic", "kind_of_order_is_decided_in_this_method": true, "net_moment_μB_per_formula_unit": 0.0, "dimensions_of_bonding": 3, "is_polar": false, "nearest_neighbours_Å": {"Ni–Cl": 2.38, "Ag–Cl": 2.5, "K–Cl": 3.46}, "neighbours": {"K1": "12 Cl (6 at 3.50 and 6 at 3.51 Å) [KCl₁₂ cuboctahedron]", "K2": "12 Cl (3 at 3.46, 6 at 3.50 and 3 at 3.55 Å) [KCl₁₂ cuboctahedron]", "Ag": "6 Cl (3 at 2.50 and 3 at 2.55 Å) [AgCl₆ octahedron]", "Ni": "6 Cl at 2.38 Å [NiCl₆ octahedron]", "Cl1": "2 Ag at 2.50 Å (180° apart) and 4 K (2 at 3.50 and 2 at 3.55 Å)", "Cl2": "1 Ni at 2.38 Å, 1 Ag at 2.55 Å (Ni–Cl–Ag 179°) and 4 K (1 at 3.46, 2 at 3.50 and 1 at 3.51 Å)"}, "lowest_mixture_of_other_formulas": [{"formula": "KAgCl3", "space_group": "Pnma", "share_of_atoms": 0.667, "formation_energy_eV_per_atom": -1.258, "structure_is_from": "Alexandria"}, {"formula": "KNiCl3", "space_group": "Pnma", "share_of_atoms": 0.333, "formation_energy_eV_per_atom": -1.532, "structure_is_by_analogy": true}], "energy_above_that_mixture_meV_per_atom": 35}, "notes_on_the_results": {"notes": ["Through its 6 Cl, Ag shares corners with 3 Ag (Ag–Cl–Ag 180°) and 3 Ni. Through its 6 Cl, Ni shares corners with 6 Ag. That count leaves out K.", "The KNiCl₃ in the mixture lies 2 meV per atom below a measured form, which is in space group P6_3cm (COD 2106118).", "Occupations of the d shells' natural orbitals, out of 1 for each spin, with U = 2.4 eV on Ni: Ni, majority 1.00 × 3, 0.97 × 2 and minority 1.00 × 3, 0.20 × 2.", "The electrons with a U may settle in several states, and this is the lowest that a search found in this cell.", "Its Fermi level lies about 0.5 eV below a gap of about 1.6 eV, with 4 holes between them for every 30 atoms.", "The crystal comes out as a metal with its U, which suits insulators: a U favours moments, and an order of charges or orbitals that would open a gap can be missed."]}, "run_times": {"relaxation_and_ground_state": ["The learned potential PET-OMat, first guess at the structure, which DFT may not use (15 atoms): 7 s on 4 vCPUs (AMD EPYC).", "r²SCAN+U+rVV10 single point, 5 runs: from 18 s (15 atoms, 100 k-points, light settings) to 37 s (30 atoms, 9 k-points, spin-polarised, light settings) on 4 vCPUs (Intel Xeon), summing to 2.4 min.", "r²SCAN+U+rVV10 single point, 17 runs (spin-polarised): from 5 s (15 atoms, 72 k-points, light settings) to 43 s (30 atoms, 144 k-points) on 16 vCPUs, summing to 5.1 min.", "r²SCAN+U+rVV10 search for the lowest filling of the orbitals, 2 runs (9 k-points, spin-polarised, light settings): 51 s (15 atoms) and 89 s (30 atoms) on 4 vCPUs (Intel Xeon).", "r²SCAN+U+rVV10 relaxation (15 atoms, 135 k-points, spin-polarised, 6 steps): 32 s on 16 vCPUs (Intel Xeon).", "r²SCAN+U+rVV10 single point with band energies (30 atoms, 144 k-points, bands at 57 k-points, spin-polarised): 69 s on 16 vCPUs (AMD EPYC).", "Together these used 2.1 vCPU-hours."]}}